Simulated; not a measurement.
{"formula": "GaN", "space_group": "P6_3mc", "property": "a dopant's or impurity's charge states, levels and formation energy", "of": {"defect": "Ta on Ga's site"}, "series": ["Guests on Ga's site in GaN (P6_3mc)", "Ta on Ga's site in different crystals"], "results": {"r²SCAN": {"method": {"name": "r²SCAN supercell at one k-point, searched from several starting structures in PBEsol, corrected for its size, and set against HSE06's band edges, with the energies of the states that are stable or nearly so from a larger supercell of 140 atoms", "program": "VASP 6.6.1 for the supercells and the alignment of the band edges, and our DFT code for the host's permittivities, gap in HSE06 and competing phases, with our own scripts for the search, the relaxations and the size correction", "known_error": "As it's run here, against 33 measured levels of 4d and 5d metals on a site (21 in Si or Ge), this method was 0.18 eV off on average, or 14% of the gap (35% at worst), and mostly too high, where guessing mid-gap is 26% off. Any that it didn't find in the gap (5) count as at its edge. That passed our mark. The tests of the method as it's run here weren't blind: the calculation, and our rules for which values count, were refined after results on those cases had been seen, though nothing was fitted to them. Formation energies were checked only for 8 interstitial 3d metals in Si, and were 0.43 eV (16%) from measured ones on average, and mostly too low.", "formation_energies": "They are VASP's, all lowered by 0.09 eV, which is our DFT code's difference from it on single points at a charge of +2, each with its own elements. That is because VASP's PAW files here are lighter."}, "values": {"host_band_gap_in_HSE06_eV": 3.21, "stable_charges": [2, 1, 0], "further_charges_may_be_stable": true, "transition_levels": [{"charges": "+2/+1", "rests_on": "the carrier's orbital in the distorted cell without it, which avoids self-interaction", "above_valence_band_eV": 2.81, "below_conduction_band_eV": 0.4, "kind": "electron localised at the defect"}, {"charges": "+1/0", "above_valence_band_eV": null, "below_conduction_band_eV": null}], "formation_energy_with_fermi_level_at_valence_band_top_eV": {"+2": -2.65, "+1": 0.16, "0": null}, "formation_energy_with_fermi_level_in_mid_gap_eV": 0.56, "growth_for_these_energies": {"favours_the_defect": "most", "chemical_potentials_from_elements_at_0_K_eV": {"Ta": -1.4, "Ga": 0.0}, "in_equilibrium_with": ["solid TaN from the Materials Project"]}, "unpaired_electrons": {"+2": 0, "+1": 1}, "capture_of_a_carrier": {"charge_before": 1, "captures": "hole", "zero_phonon_line_eV": 2.81, "relaxation_energy_eV": 0.59, "mean_phonon_energy_meV": 81, "huang_rhys_factor": 7.3, "classical_barrier_to_nonradiative_capture_eV": 2.08, "emission_peak_if_radiative_eV": 2.22, "emission_width_at_300_K_eV": 0.54}}, "bader_charges": {"method": "Bader's partition of r²SCAN's density in our DFT code, on VASP's structures and spins, in units of e. They are usually much smaller than formal charges.", "by_the_cell's_charge": {"+2": {"guest": 2.54, "atom_that_it_replaces": 1.67, "nearest_neighbours": [{"element": "N", "count": 4, "mean_charge": -1.64, "in_the_perfect_crystal": -1.67}]}}}, "second_code": {"method": "Our DFT code repeated the stable states in r²SCAN as single points on VASP's structures and spins, with its own PAW files and its own energies of the elements. It then searched each for a lower electronic state, with the spin free and the atoms held. The structures, the band edges, any change in a larger supercell and any hydrogen-like estimate are taken from the first calculation, so those aren't checked. For a localised carrier only the closed shell at its structure was repeated, since its energy is taken from that.", "levels_above_valence_band": {"(+2/+1)": {"VASP_eV": 2.81, "dft_eV": 2.82, "difference_as_percent_of_the_gap": 0.3}}, "formation_energy_from_the_elements_in_mid_gap": {"VASP_eV": -0.75, "dft_eV": -0.84, "difference_as_percent": -11.6}, "search_by_charge": {"+2": "It found no state more than 0.05 eV lower."}}}, "HSE06": {"method": {"name": "HSE06 supercell at one k-point, with the atoms relaxed from where r²SCAN left them after a search in PBEsol, and corrected for its size, with r²SCAN's changes of energy in a larger supercell of 140 atoms", "program": "Our DFT code, after the semilocal runs in VASP 6.6.1, with our own scripts for the search, the relaxations and the size correction", "known_error": "As it's run here, against 33 measured levels of 4d and 5d metals on a site (21 in Si or Ge), this method was 0.12 eV off on average, or 10% of the gap (32% at worst), and mostly too high, where guessing mid-gap is 26% off. Any that it didn't find in the gap (6) count as at its edge. That passed our mark. The tests of the method as it's run here weren't blind: the calculation, and our rules for which values count, were refined after results on those cases had been seen, though nothing was fitted to them."}, "values": {"host_band_gap_eV": 3.21, "stable_charges": [2, 1, 0], "further_charges_may_be_stable": true, "transition_levels": [{"charges": "+2/+1", "above_valence_band_eV": 3.0, "below_conduction_band_eV": 0.21}, {"charges": "+1/0", "above_valence_band_eV": null, "below_conduction_band_eV": null}], "capture_of_a_carrier": {"charge_before": 1, "captures": "hole", "zero_phonon_line_eV": 3.0, "relaxation_energy_eV": 0.68, "mean_phonon_energy_meV": 84, "huang_rhys_factor": 8.1, "classical_barrier_to_nonradiative_capture_eV": 1.99, "emission_peak_if_radiative_eV": 2.32, "emission_width_at_300_K_eV": 0.59}}}, "DD-RSH-CAM": {"method": {"name": "DD-RSH-CAM supercell at one k-point, with the atoms relaxed from where r²SCAN left them after a search in PBEsol, and corrected for its size, with r²SCAN's changes of energy in a larger supercell of 140 atoms", "program": "Our DFT code, after the semilocal runs in VASP 6.6.1, with our own scripts for the search, the relaxations and the size correction", "known_error": "As it's run here, against 31 measured levels of 4d and 5d metals on a site (21 in Si or Ge), this method was 0.17 eV off on average, or 13% of the gap (32% at worst), and mostly too high, where guessing mid-gap is 25% off. Any that it didn't find in the gap (6) count as at its edge. That passed our mark. It gave no value for 2 more. The tests of the method as it's run here weren't blind: the calculation, and our rules for which values count, were refined after results on those cases had been seen, though nothing was fitted to them."}, "values": {"host_band_gap_eV": 3.63, "stable_charges": [2, 1, 0], "further_charges_may_be_stable": true, "transition_levels": [{"charges": "+2/+1", "above_valence_band_eV": 3.39, "below_conduction_band_eV": 0.25}, {"charges": "+1/0", "above_valence_band_eV": null, "below_conduction_band_eV": null}], "capture_of_a_carrier": {"charge_before": 1, "captures": "hole", "zero_phonon_line_eV": 3.39, "relaxation_energy_eV": 0.7, "mean_phonon_energy_meV": 85, "huang_rhys_factor": 8.2, "classical_barrier_to_nonradiative_capture_eV": 2.6, "emission_peak_if_radiative_eV": 2.69, "emission_width_at_300_K_eV": 0.6}}}}, "agreement": "The functionals r²SCAN, HSE06 and DD-RSH-CAM agree that this defect can turn positive (a donor level), and that it is stable at a charge of +2, +1 and 0. A level counts here however deep it is, and needn't dope the crystal. Further charges may be stable in each. The one level that can be compared is (+2/+1): r²SCAN, HSE06 and DD-RSH-CAM put it 88%, 93% and 93% of the way up their gaps, and differ by 5% of the gap. Levels that aren't settled in r²SCAN, HSE06 and DD-RSH-CAM are left out of this comparison, and may differ more. These results aren't independent: the hybrids start from r²SCAN's structures and spins, or from each other's, and try no other charge, and r²SCAN takes HSE06's band edges.", "formation_energy_from_the_elements_in_mid_gap": {"about": "The guest comes from its element at 0 K, and any atom that it replaces returns to its own, so no compound limits their chemical potentials. The Fermi level is in the middle of HSE06's gap, and each method has its own lowest charge there. The elements have r²SCAN's structures and magnetic orders in each method, but for weak moments and moves worth under 0.05 eV, and any change that r²SCAN found in a larger supercell is added in each. Unless it's noted otherwise, the r²SCAN and rev-vdW-DF2 values are VASP's, shifted by our DFT code's difference from it on single points in r²SCAN. The HSE06 value comes from the same code and supercells as its levels, with no dispersion forces. The rev-vdW-DF2 value comes from single points in VASP on r²SCAN's structures and spins, at each charge within 0.5 eV of the lowest in r²SCAN. HSE06's and rev-vdW-DF2's formation energies haven't been checked against measurements. HSE06's value rests on elemental Ta, and a hybrid is poorly suited to a metal with partly filled d bands.", "r²SCAN": {"program": "VASP, shifted towards our DFT code", "charge": 2, "energy_eV": -0.84}, "HSE06": {"program": "our DFT code", "charge": 2, "energy_eV": -0.77, "by_charge_with_fermi_level_at_valence_band_top_eV": {"+2": -3.98, "+1": -0.98}}, "rev-vdW-DF2": {"program": "VASP, shifted towards our DFT code", "charge": 2, "energy_eV": -0.56}, "agreement": {"on_the_sign": "they agree", "spread_eV": 0.28, "spread_as_percent_of_the_mean_size": 39}}, "explaining_quantities": {"about": "These are for the first supercell, and the charges that came out stable, except those whose energy is only an estimate. Each functional relaxes from the last one's structure, and stops once it's predicted to gain under 8 meV more (16 in r²SCAN, after its first step), so distances may be a few hundredths of an Å off its own minimum, or still the last one's. One k-point can split bonds that should be equal, by as much as 6% for a soft centre in a narrow gap, and so a splitting of that size doesn't show a real distortion. A guest's move off its site may be false too. Orbitals are Kohn–Sham ones at the supercell's one k-point, which misses the band edges, and count from that functional's own valence-band top with no correction for the cell's charge, so they aren't transition levels. The nearest atoms needn't all be bonded.", "host_band_edges_on_r²SCAN's_structure_with_the_mean_potentials_aligned": {"r²SCAN": {"valence_band_top_eV": 0.0, "conduction_band_bottom_eV": 2.33}, "HSE06": {"valence_band_top_eV": -0.56, "conduction_band_bottom_eV": 2.65}}, "host_static_permittivity_in_r²SCAN_principal_values": [9.6, 9.6, 10.6], "r²SCAN": {"moments_and_shares": "within VASP's atomic spheres", "nearest_atoms_of_the_replaced_atom_Å": {"N": [1.95, 1.95, 1.95, 1.95]}, "by_charge": {"+2": {"nearest_atoms_Å": {"N": [1.96, 1.96, 1.96, 1.96]}, "guest_off_its_site_Å": 0.04, "largest_move_of_a_host_atom_Å": 0.08, "the_cell's_moment_μB": 0, "highest_filled_orbital": {"eV": -0.27, "percent_on_the_guest": 0}, "lowest_empty_orbital": {"eV": 2.99, "percent_on_the_guest": 64}}, "+1": {"nearest_atoms_Å": {"N": [1.96, 2.0, 2.0, 2.03]}, "guest_off_its_site_Å": 0.1, "largest_move_of_a_host_atom_Å": 0.09, "percent_of_the_trapped_carrier_on_the_guest": 72}}}, "HSE06": {"moments_and_shares": "Hirshfeld's and Voronoi's, in our DFT code", "nearest_atoms_of_the_replaced_atom_Å": {"N": [1.95, 1.95, 1.95, 1.95]}, "by_charge": {"+2": {"nearest_atoms_Å": {"N": [1.94, 1.94, 1.94, 1.94]}, "guest_off_its_site_Å": 0.04, "largest_move_of_a_host_atom_Å": 0.08, "the_cell's_moment_μB": 0, "highest_filled_orbital": {"eV": -0.31, "percent_on_the_guest": 0}, "lowest_empty_orbital": {"eV": 3.98, "percent_on_the_guest": 38}}, "+1": {"nearest_atoms_Å": {"N": [1.97, 2.0, 2.01, 2.05]}, "guest_off_its_site_Å": 0.11, "largest_move_of_a_host_atom_Å": 0.11, "the_cell's_moment_μB": 1, "moment_on_the_guest_μB": 0.68, "highest_filled_orbital": {"eV": 2.81, "percent_on_the_guest": 55}, "lowest_empty_orbital": {"eV": 4.15, "percent_on_the_guest": 4}}}}, "DD-RSH-CAM": {"moments_and_shares": "Hirshfeld's and Voronoi's, in our DFT code", "nearest_atoms_of_the_replaced_atom_Å": {"N": [1.95, 1.95, 1.95, 1.95]}, "by_charge": {"+2": {"nearest_atoms_Å": {"N": [1.94, 1.94, 1.94, 1.94]}, "guest_off_its_site_Å": 0.04, "largest_move_of_a_host_atom_Å": 0.08, "the_cell's_moment_μB": 0, "highest_filled_orbital": {"eV": -0.33, "percent_on_the_guest": 0}, "lowest_empty_orbital": {"eV": 4.58, "percent_on_the_guest": 11}}, "+1": {"nearest_atoms_Å": {"N": [1.97, 1.99, 2.01, 2.05]}, "guest_off_its_site_Å": 0.11, "largest_move_of_a_host_atom_Å": 0.1, "the_cell's_moment_μB": 1, "moment_on_the_guest_μB": 0.69, "highest_filled_orbital": {"eV": 2.88, "percent_on_the_guest": 55}, "lowest_empty_orbital": {"eV": 4.68, "percent_on_the_guest": 3}}}}}, "structure": {"host": {"relaxed_in": "r²SCAN", "relaxed_by": "our DFT code", "cell": {"a": 3.184, "c": 5.184}, "sites": [["Ga", "2b", "1/3", "2/3", 0], ["N", "2b", "1/3", "2/3", 0.3768]], "starting_structure": "a calculated one from the Materials Project"}, "defect_in_r²SCAN": {"supercell_vectors_Å": [[9.552, 0.0, 0.0], [4.776, 8.272, 0.0], [0.0, 0.0, 10.369]], "the_16_nearest_atoms_from_the_guest_by_charge_Å": {"+2": [["N", 1.62, -0.92, -0.61], ["N", 0.01, 1.86, -0.61], ["N", 0.0, 0.0, 1.96], ["N", -1.62, -0.93, -0.61], ["N", 0.0, 0.0, -3.17], ["Ga", 1.62, -0.93, -2.63], ["Ga", 0.0, 1.87, -2.63], ["Ga", -1.62, -0.93, -2.63], ["Ga", -1.6, -2.82, 0.05], ["Ga", -3.24, 0.03, 0.05], ["Ga", 1.61, -2.81, 0.05], ["Ga", 3.25, 0.03, 0.05], ["Ga", -1.63, 2.8, 0.05], ["Ga", 1.65, 2.8, 0.05], ["Ga", 1.64, -0.95, 2.66], ["Ga", 0.0, 1.9, 2.66]], "+1": [["N", -1.64, -0.93, -0.55], ["N", 1.69, -0.88, -0.58], ["N", 0.06, 1.91, -0.59], ["N", 0.02, 0.01, 2.03], ["N", 0.03, 0.03, -3.1], ["Ga", -1.59, -0.91, -2.55], ["Ga", 1.66, -0.9, -2.55], ["Ga", 0.04, 1.91, -2.56], ["Ga", -1.58, -2.77, 0.1], ["Ga", -3.2, 0.05, 0.11], ["Ga", 1.65, -2.75, 0.1], ["Ga", -1.57, 2.81, 0.1], ["Ga", 3.26, 0.05, 0.1], ["Ga", 1.65, 2.81, 0.1], ["Ga", -1.59, -0.91, 2.71], ["Ga", 1.63, -0.9, 2.7]]}}}, "notes": {"on all the methods": ["Charges from +2 to 0 were calculated, in a supercell of 72 atoms whose images lie 9.6 Å apart. There, at one mean-value k-point, away from Γ, VASP relaxed 27 defect structures with PBEsol, and then, with r²SCAN, the best at each charge that the defect held. A relaxation stops, often at its first step in the second functional, once it is predicted to gain under 4 meV more in the first or 8 meV in the second (16 after its first step), and that gain is counted. One that runs out of steps may have up to 50 meV left. The size correction (after Kumagai and Oba) uses a static permittivity of 9.6 to 10.6 by axis. Of the structures in PBEsol, 16 began from random distortions, at charges of +2 and +1. Where PBEsol left other forms near the best there, the lowest few were relaxed in r²SCAN too. That stage found no clearly lower state that is counted.", "Only the nearest neighbours are listed, so longer bonds may be left out.", "Every value leaves out spin–orbit coupling, which in r²SCAN hardly changes the host's gap. It is strong in the 5d shell of Ta, so any level or spin that involves that shell is less sure.", "The host was relaxed with its symmetry kept. On a coarser k-mesh that both codes took, VASP's gap with the supercell's PAW files differs from our DFT code's in HSE06 by −0.009 eV (−0.3%), and in DD-RSH-CAM by −0.003 eV (−0.1%).", "DD-RSH-CAM's share of exact exchange comes from the electronic permittivity in r²SCAN, and wasn't made self-consistent. Fitted to the screening in the random-phase approximation on r²SCAN's bands, its inverse range is 1.44 Å⁻¹.", "The search can still miss a lower structure. In 91 settled defects of a random sample, twelve further random starting structures at each charge that they held lowered the least energy at some Fermi level by over 0.1 eV in 11, in r²SCAN's first supercell. The median of those falls was 0.4 eV (17% of the gap), and the largest 1.9 eV. Counting unstable charges too, 27 of 424 states fell by over 0.1 eV. This record's values include no such further random structures.", "To scale any error here, 0.1 eV is 3.1% of this crystal's gap in HSE06. The tests and other runs of ours that the methods' notes cite mostly used earlier builds of the programs."], "on r²SCAN": ["Aligned by the mean electrostatic potential, HSE06's valence-band top lies 0.56 eV below r²SCAN's, and its conduction-band bottom 0.32 eV above r²SCAN's, whose gap is 2.33 eV with the supercell's settings. Unless it is said below, a deep level stays put while those edges move, so its depth changes by that edge's shift.", "With r²SCAN, VASP also relaxed the states that are stable or nearly so in a larger supercell, of 140 atoms whose images lie 12.2 Å apart, and corrected them likewise. That changed their energies by +0.02 eV at +2, +0.10 eV at +1 and +0.14 eV at +1 with the electron trapped. The results include those changes, while the structures are the first cell's. Any other charge takes the change of the nearest one that was repeated without a trapped carrier. Counting from the valence-band top, the first cell alone gave (+2/+1) at 2.70 eV; (+1/0) not settled. A still larger cell might move (+2/+1) by up to as much again, either way.", "At the level (+2/+1) the electron is localised on a single Ta (one with 4 N neighbours). Its energy is taken from the orbital that it fills, in the distorted cell with that orbital empty, since r²SCAN would spread it out, and moves with the conduction-band bottom from r²SCAN to HSE06. The level (+1/0) isn't given: a further electron may well be held like the one before it, but this method can't show how deeply. It isn't known whether the defect can turn negative.", "At a charge of +2, it has 4 N at 1.96 Å, where Ga had 4 N at 1.95 Å. At a charge of +1 the defect has the localised electron. 72% of its orbital is on one Ta. The Ta's 4 bonds to N, of 1.96 Å, lengthen by between 0.00 and 0.07 Å.", "At a charge of +1 the defect can capture a hole from the valence-band top, which frees 2.81 eV. The atoms then move, by 1.4 amu^½ Å in mass-weighted distance, and give 0.59 eV to phonons, so the emission peaks at 2.22 eV. That relaxation includes its change of +0.04 eV from the first supercell to the larger one in r²SCAN, since that cell changed the two charges' energies unequally. Of the first supercell's 0.55 eV, 0.19 eV is the correction for the cell's size, mostly for the ions' polarisation beyond it. The motion and its forces are only those within the cell. By the forces that set off that motion, the phonons' mean energy is 81 meV, and so the Huang–Rhys factor is 7.3. That makes the band 0.52 eV wide at half its height in the cold, and 0.54 eV at 300 K. The two states' parabolas cross 2.1 eV up, which is the classical barrier to capture without light. Any error in HSE06's gap passes into these energies. Stiff modes rule the phonons' mean energy, so the Huang–Rhys factor is a lower bound. This isn't the light of a transition within Ta's own d or f shells, which wasn't calculated. In our tests of an earlier version of this method in GaN, emission peaks were 0.15 to 0.9 eV too low, or 4 to 26% of its gap.", "Where Ta has a partly filled d or f shell, its levels are less sure, since r²SCAN misplaces such a shell.", "These further numbers aren't settled. A state at a charge of 0 isn't counted, since some of the charge is in a band. If it is counted, then by r²SCAN's own states, at +2, +1 and 0, without the trapped one, (+1/0) lies 0.75 eV inside the conduction band. A carrier in a wide orbital is counted from its band edge there, and moves with it from r²SCAN to HSE06. The energy of so spread an electron depends on the cell. At its one k-point, the perfect crystal's lowest empty level lies 1.01 eV above the conduction-band bottom.", "These numbers aren't settled, and are only for information. With the Fermi level at the valence-band top, the formation energy came out at 3.35 eV or less at a charge of 0. A bound isn't a run's energy, but that of the next charge with a weakly bound carrier added.", "N₂ is taken as no richer than at 1000 K and 1 bar, and all else is at 0 K. With the Fermi level less than 1.33 eV above the valence-band top its energy is below zero, so it would form until it had pushed the Fermi level back.", "HSE06 often makes so wide a gap too narrow, by a few tenths of an eV or, in the widest, by over 2 eV, so levels may lie further from one edge or both than is given, and one just inside the true gap may be missed. The edges' error also passes into the formation energies of charged states, and of those with a shallow or localised carrier.", "The chemical potentials rest on energies at 0 K in r²SCAN, by our DFT code, of the elements, the host and any competing phases, each relaxed within its symmetry and searched for lower magnetic states in small cells. Those phases were picked from lists of known and predicted crystals by earlier calculations and learned potentials' estimates, so one may have been missed. Unmeasured cells that seem to be only the host with a little of the guest weren't counted.", "The formation energy depends only on the difference between the two chemical potentials, and other pairs may give the same."], "on HSE06": ["Our DFT code then relaxed the perfect cell and three of the defect's structures in HSE06, on the same lattice. The perfect cell's atoms hardly moved. The valence-band top and the gap of 3.21 eV are HSE06's by our DFT code for the crystal's own cell, whose atoms were relaxed likewise, but on a k-mesh and with its symmetry kept. That hardly changed the gap.", "At each structure's end our DFT code searched for a lower electronic state, with the net spin free. The atoms were held in that search, so it can miss a state that is lower only once they have moved. For the states that count it found none more than 0.03 eV lower.", "With r²SCAN, VASP also relaxed the states that are stable or nearly so in a larger supercell, of 140 atoms whose images lie 12.2 Å apart, and corrected them likewise. That changed their energies by +0.02 eV at +2 and +0.14 eV at +1. HSE06 wasn't run in that cell, and its energies at those charges are given the same changes. A still larger cell might move a level by up to as much again, either way. Any other charge takes the change of the nearest one that was repeated without a trapped carrier. Where its own electron is spread and not trapped, that state takes the change of the one without it.", "As the Fermi level rises through the gap, the defect's charge goes from +2 to +1, then 0. (+2/+1) lies 3.00 eV above the valence-band top and 0.21 eV below the conduction-band bottom. (+1/0) isn't settled: at a charge of 0, a further electron may well be held like the one before it, but this method can't show by how much. It isn't known whether the defect can turn negative.", "Counting from the valence-band top, the study from r²SCAN's energies, in the same gap, has (+2/+1) at 2.81 eV; (+1/0) not settled. That study's energy at a charge of +1 isn't plain r²SCAN's, whose self-interaction tends to spread a carrier. The trapped electron's energy is taken from its orbital, as calculated in the same structure without that carrier.", "At a charge of +2, it has 4 N at 1.94 Å, where Ga had 4 N at 1.95 Å. At a charge of +1, with one unpaired electron and 68% of the atoms' spin on one Ta, it has 4 N at 1.97 to 2.05 Å, where Ga had 4 N at 1.95 Å.", "The defect's own relaxation in HSE06 gained 0.02 eV at +2 and 0.00 eV at +1. With self-interaction taken out, the study in r²SCAN traps an electron 0.40 eV from the conduction-band bottom, at a charge of +1. Methods can differ by half an eV or more on such a carrier, even on one structure.", "At a charge of +1 the defect can capture a hole from the valence-band top, which frees 3.00 eV. The atoms then move, by 1.5 amu^½ Å in mass-weighted distance, and give 0.68 eV to phonons, so the emission peaks at 2.32 eV. That relaxation includes its change of +0.04 eV from the first supercell to the larger one in r²SCAN, since that cell changed the two charges' energies unequally. Of the first supercell's 0.64 eV, 0.18 eV is the correction for the cell's size, mostly for the ions' polarisation beyond it. The motion and its forces are only those within the cell. By the forces that set off that motion, the phonons' mean energy is 84 meV, and so the Huang–Rhys factor is 8.1. That makes the band 0.56 eV wide at half its height in the cold, and 0.59 eV at 300 K. The two states' parabolas cross 2.0 eV up, which is the classical barrier to capture without light. Any error in HSE06's gap passes into these energies. Stiff modes rule the phonons' mean energy, so the Huang–Rhys factor is a lower bound. This isn't the light of a transition within Ta's own d or f shells, which wasn't calculated. This hybrid's light, as it's calculated here, wasn't checked against measurement.", "Where Ta has a partly filled d or f shell, its levels are less sure, since its starting structures and spins come from semilocal functionals, and a hybrid too can misplace such a shell.", "HSE06 often makes so wide a gap too narrow, by a few tenths of an eV or, in the widest, by over 2 eV, so levels may lie further from one edge or both than is given, and one just inside the true gap may be missed."], "on DD-RSH-CAM": ["Our DFT code then relaxed the perfect cell and three of the defect's structures in DD-RSH-CAM, on the same lattice. The perfect cell's atoms hardly moved. The valence-band top and the gap of 3.63 eV are DD-RSH-CAM's by our DFT code for the crystal's own cell, whose atoms were relaxed likewise, but on a k-mesh and with its symmetry kept. That hardly changed the gap. DD-RSH-CAM's share of exact exchange falls from 100% at short range to 18% at long range, which is the inverse of the crystal's electronic permittivity, and is half way between at 0.3 Å.", "At each structure's end our DFT code searched for a lower electronic state, with the net spin free. The atoms were held in that search, so it can miss a state that is lower only once they have moved. For the states that count it found none more than 0.03 eV lower.", "With r²SCAN, VASP also relaxed the states that are stable or nearly so in a larger supercell, of 140 atoms whose images lie 12.2 Å apart, and corrected them likewise. That changed their energies by +0.02 eV at +2 and +0.14 eV at +1. DD-RSH-CAM wasn't run in that cell, and its energies at those charges are given the same changes. A still larger cell might move a level by up to as much again, either way. Any other charge takes the change of the nearest one that was repeated without a trapped carrier. Where its own electron is spread and not trapped, that state takes the change of the one without it.", "As the Fermi level rises through the gap, the defect's charge goes from +2 to +1, then 0. (+2/+1) lies 3.39 eV above the valence-band top and 0.25 eV below the conduction-band bottom. (+1/0) isn't settled: at a charge of 0, a further electron may well be held like the one before it, but this method can't show by how much. It isn't known whether the defect can turn negative.", "Counting from the valence-band top, the study from r²SCAN's energies, in HSE06's gap of 3.2 eV, has (+2/+1) at 2.81 eV; (+1/0) not settled. That puts (+2/+1) 0.40 eV below HSE06's conduction-band bottom. That study's energy at a charge of +1 isn't plain r²SCAN's, whose self-interaction tends to spread a carrier. The trapped electron's energy is taken from its orbital, as calculated in the same structure without that carrier.", "At a charge of +2, it has 4 N at 1.94 Å, where Ga had 4 N at 1.95 Å. At a charge of +1, with one unpaired electron and 69% of the atoms' spin on one Ta, it has 4 N at 1.97 to 2.05 Å, where Ga had 4 N at 1.95 Å.", "The defect's own relaxation in DD-RSH-CAM gained 0.03 eV at +2 and 0.01 eV at +1. With self-interaction taken out, the study in r²SCAN traps an electron 0.40 eV from the conduction-band bottom, at a charge of +1. Methods can differ by half an eV or more on such a carrier, even on one structure.", "At a charge of +1 the defect can capture a hole from the valence-band top, which frees 3.39 eV. The atoms then move, by 1.5 amu^½ Å in mass-weighted distance, and give 0.70 eV to phonons, so the emission peaks at 2.69 eV. That relaxation includes its change of +0.04 eV from the first supercell to the larger one in r²SCAN, since that cell changed the two charges' energies unequally. Of the first supercell's 0.66 eV, 0.18 eV is the correction for the cell's size, mostly for the ions' polarisation beyond it. The motion and its forces are only those within the cell. By the forces that set off that motion, the phonons' mean energy is 85 meV, and so the Huang–Rhys factor is 8.2. That makes the band 0.57 eV wide at half its height in the cold, and 0.60 eV at 300 K. The two states' parabolas cross 2.6 eV up, which is the classical barrier to capture without light. Any error in DD-RSH-CAM's gap passes into these energies. Stiff modes rule the phonons' mean energy, so the Huang–Rhys factor is a lower bound. This isn't the light of a transition within Ta's own d or f shells, which wasn't calculated. This hybrid's light, as it's calculated here, wasn't checked against measurement.", "Where Ta has a partly filled d or f shell, its levels are less sure, since its starting structures and spins come from semilocal functionals, and a hybrid too can misplace such a shell."]}, "run_times": ["HSE06 single point, with a search for lower states, in our DFT code (72 atoms): 183 s on 8 vCPUs (AMD EPYC).", "HSE06 relaxation, with a search for lower states, in our DFT code (72 atoms): 93 s on 8 vCPUs (AMD EPYC).", "HSE06 band edges of the host in our DFT code (4 atoms): 6 s on 16 vCPUs (AMD EPYC).", "HSE06 relaxation of the host's own cell in our DFT code (4 atoms): 14 s on 8 vCPUs (Intel Xeon).", "HSE06 band edges of the host in our DFT code (4 atoms): 13 s on 8 vCPUs (AMD EPYC).", "HSE06 relaxation, with a search for lower states, in our DFT code, 3 runs (72 atoms): 17 to 31 s each on one H200.", "DD-RSH-CAM single point, with a search for lower states, in our DFT code (72 atoms): 326 s on 8 vCPUs (AMD EPYC).", "DD-RSH-CAM relaxation, with a search for lower states, in our DFT code (72 atoms): 157 s on 8 vCPUs (AMD EPYC).", "DD-RSH-CAM band edges of the host in our DFT code (4 atoms): 7 s on 16 vCPUs (AMD EPYC).", "DD-RSH-CAM relaxation of the host's own cell in our DFT code (4 atoms): 15 s on 8 vCPUs (AMD EPYC).", "DD-RSH-CAM band edges of the host in our DFT code (4 atoms): 21 s on 8 vCPUs (Intel Xeon).", "DD-RSH-CAM relaxation, with a search for lower states, in our DFT code, 3 runs (72 atoms): 23 to 50 s each on one H200.", "HSE06 single point, with a search for lower states, in our DFT code (72 atoms): 22 s on one H200.", "DD-RSH-CAM single point, with a search for lower states, in our DFT code (72 atoms): 12 s on one H200.", "HSE06 single point of a reference in our DFT code, 2 runs (1 to 4 atoms): 34 to 38 s each on 8 vCPUs (AMD EPYC).", "r²SCAN single point, with a search for lower states, in our DFT code, 3 runs (72 atoms): 39 to 103 s each on 8 vCPUs (AMD EPYC, Intel Xeon).", "r²SCAN single point of a reference in our DFT code, 2 runs (1 to 4 atoms): 4 to 5 s each on 8 vCPUs (AMD EPYC)."]}